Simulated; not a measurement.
{"formula": "CaFeC", "space_group": "P4/nmm", "property": "relaxed structure and formation energy", "method": {"name": "r²SCAN+rVV10", "program": "dft", "known_error": "On layered crystals in our tests, it missed measured formation enthalpies by 0.08 eV per atom and volumes by 1.9% on average. Its competing phases and elements may have used any of our builds. Put on one zero, their energies agreed within 0.13 meV per atom in nine of ten, but about one magnetic run in fifty ended in another state."}, "notes": ["A learned potential took the relaxation's first steps, and DFT finished it. No distortion of lower symmetry was looked for, except any that an order of spins or orbitals brings, so the crystal may be unstable against one.", "The hull is built from a list of measured and predicted phases of these elements, in the same method. Most of those were relaxed by a learned potential and then loosely by DFT, which in a few left the potential's cell as it was.", "In our tests the cohesive energies of 22 transition metals missed by 0.4 eV per atom on average, and a compound carries its elements' errors in proportion.", "The states at the Fermi level are averaged over about 0.1 eV.", "Our list of phases has no other structure of this formula, so none was compared.", "r²SCAN puts the magnetic metals Cr, Fe and Co too low in energy beside many of their compounds, so one that has been made can seem unstable, most of all where that element is among its competing phases. In our tests, the formation energies of CoSb, Co₂P, Zr₂Co, HfCo₂, FeGe, FeSi and Cr₃Si lay about 0.1 to 0.2 eV per atom above measured ones, but those of Pt's alloys with Cr or Fe (CrPt₃, FePt, FePt₃ and Fe₃Pt) lay about as far below.", "r²SCAN+rVV10 can give a metal moments that are too large, or that the real one lacks, and can choose the wrong order."], "caution": "Some of these results are doubtful; see the notes after them.", "structure": {"origin_choice": 2, "cell": {"a": 3.456, "c": 8.039}, "sites": [["Ca", "2c", 0.25, 0.25, 0.294], ["Fe", "2a", 0.75, 0.25, 0], ["C", "2c", 0.25, 0.25, 0.8939]], "relaxed_in": "r²SCAN+rVV10", "before_relaxation": {"source": "a calculated one from the Open Quantum Materials Database", "space_group": "P4/nmm", "origin_choice": 2, "cell": {"a": 3.468, "c": 8.042}, "sites": [["Ca", "2c", 0.25, 0.25, 0.2931], ["Fe", "2a", 0.75, 0.25, 0], ["C", "2c", 0.25, 0.25, 0.895]]}}, "values": {"formation_energy_eV_per_atom": 0.002, "energy_above_hull_meV_per_atom": 167, "cohesive_energy_eV_per_atom": 4.95, "band_gap_eV": 0.0, "states_at_fermi_level_per_eV_per_atom": 0.36, "unenhanced_sommerfeld_coefficient_mJ_per_K2_per_mol_of_atoms": 0.86, "density_g_per_cm3": 3.73, "volume_Å3_per_atom": 16.0, "magnetic_order": "antiferromagnetic", "kind_of_order_is_decided_in_this_method": true, "net_moment_μB_per_formula_unit": 0.0, "dimensions_of_bonding": 2, "is_polar": false, "nearest_neighbours_Å": {"Fe–C": 1.93, "Ca–C": 2.87}, "neighbours": {"Ca": "4 C at 2.87 Å and 4 Fe at 2.93 Å [1 more C at 3.22 Å]", "Fe": "4 C at 1.93 Å, 4 Fe at 2.44 Å and 4 Ca at 2.93 Å [FeC₄ tetrahedron, angles 101 to 127°]", "C": "4 Fe at 1.93 Å and 4 Ca at 2.87 Å"}, "shortest_distances_of_other_pairs_Å": {"Ca–Ca": 3.46}, "lowest_mixture_of_other_formulas": [{"formula": "Ca2C3", "space_group": "C2/m", "share_of_atoms": 0.556, "formation_energy_eV_per_atom": -0.296, "structure_is_from": "our own calculations"}, {"formula": "Fe", "share_of_atoms": 0.333}, {"formula": "Ca", "share_of_atoms": 0.111}], "energy_above_that_mixture_meV_per_atom": 167}, "notes_on_the_results": {"notes": ["Through its 4 C, Ca shares edges with 4 Ca and 4 Fe, and corners with 4 Ca (Ca–C–Ca 117°) and 8 Fe. Through its 4 C, Fe shares edges with 4 Ca and 4 Fe, and corners with 8 Ca and 4 Fe (Fe–C–Fe 127°).", "The strongest bonds, judged by their lengths, form layers, and the shortest contact between those is Ca–Ca at 4.12 Å.", "The formation energy is relative to fcc Ca, ferromagnetic bcc Fe and graphite.", "The Ca–Ca contact of 4.12 Å isn't counted as a bond, but is at most 5% longer than the bonds in Ca metal, so the crystal's bonding may well be three-dimensional after all."]}, "run_times": {"relaxation_and_ground_state": ["The learned potential PET-OMat, first guess at the structure, which DFT may not use (6 atoms): 8 s on 4 vCPUs (Intel Xeon).", "r²SCAN+rVV10 single point, 15 runs: from 7 s (6 atoms, 300 k-points, light settings) to 24 s (12 atoms, 200 k-points, spin-polarised, light settings) on 4 vCPUs (AMD EPYC), summing to 3.2 min.", "r²SCAN+rVV10 single point, 9 runs (spin-polarised, light settings): from 7 s (12 atoms, 200 k-points) to 23 s (24 atoms, 128 k-points) on 16 vCPUs (AMD EPYC), summing to 1.9 min.", "r²SCAN+rVV10 relaxation, 15 runs: from 10 s (6 atoms, 968 k-points, 5 steps) to 47 s (24 atoms, 242 k-points, spin-polarised, 4 steps) on 16 vCPUs (AMD EPYC), summing to 5.9 min.", "r²SCAN+rVV10 single point with band energies (6 atoms, 968 k-points, bands at 234 k-points, spin-polarised): 33 s on 16 vCPUs (AMD EPYC).", "Together these used 2.5 vCPU-hours."]}}